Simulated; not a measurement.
{"formula": "ZrO2", "space_group": "Pca2_1", "property": "a dopant's or impurity's charge states, levels and formation energy", "of": {"defect": "interstitial B"}, "series": ["Guests between the atoms in ZrO2 (Pca2_1)", "B between the atoms in different crystals"], "results": {"r²SCAN": {"method": {"name": "r²SCAN supercell at one k-point, searched from several starting structures in PBEsol, with more supplied afterwards, corrected for its size, and set against HSE06's band edges, with the energies of the states that are stable or nearly so from a larger supercell of 192 atoms", "program": "VASP 6.6.1 for the supercells and the alignment of the band edges, and our DFT code for the host's permittivities, gap in HSE06 and competing phases, with our own scripts for the search, the relaxations and the size correction", "known_error": "As it's run here, against 10 measured levels of interstitials (all in Si or Ge), this method was 0.08 eV off on average, or 7% of the gap (18% at worst), where guessing mid-gap is 27% off. Any that it didn't find in the gap (2) count as at its edge. That passed our mark. The tests of the method as it's run here weren't blind: the calculation, and our rules for which values count, were refined after results on those cases had been seen, though nothing was fitted to them. Formation energies were checked only for 8 interstitial 3d metals in Si, and were 0.43 eV (16%) from measured ones on average, and mostly too low.", "formation_energies": "They are VASP's, all lowered by 0.15 eV, which is our DFT code's difference from it on single points at a charge of +3, each with its own elements. That is because VASP's PAW files here are lighter. At a charge of −1 the shifted energy still lies about 0.10 eV below our DFT code's."}, "values": {"host_band_gap_in_HSE06_eV": 5.5, "stable_charges": [3, -1, -3], "further_charges_may_be_stable": true, "transition_levels": [{"charges": "+3/-1", "above_valence_band_eV": 4.08, "below_conduction_band_eV": 1.42}, {"charges": "-1/-3", "above_valence_band_eV": 4.93, "below_conduction_band_eV": 0.57}], "formation_energy_with_fermi_level_at_valence_band_top_eV": {"+3": -8.34, "+2": -4.02, "+1": -0.13, "0": 4.09, "-1": 7.97, "-2": 13.06, "-3": 17.83}, "formation_energy_with_fermi_level_in_mid_gap_eV": -0.09, "growth_for_these_energies": {"chemical_potentials_from_elements_at_0_K_eV": {"B": 0.0}}, "capture_of_a_carrier": {"charge_before": -1, "captures": "hole", "zero_phonon_line_eV": 3.88, "relaxation_energy_eV": 0.87, "mean_phonon_energy_meV": 68, "huang_rhys_factor": 12.8, "classical_barrier_to_nonradiative_capture_eV": 2.59, "emission_peak_if_radiative_eV": 3.01, "emission_width_at_300_K_eV": 0.62}}, "bader_charges": {"method": "Bader's partition of r²SCAN's density in our DFT code, on VASP's structures and spins, in units of e. They are usually much smaller than formal charges.", "by_the_cell's_charge": {"+3": {"guest": 2.39, "nearest_neighbours": [{"element": "O", "count": 3, "mean_charge": -1.54, "in_the_perfect_crystal": -1.34}]}, "−1": {"guest": 0.39, "nearest_neighbours": [{"element": "O", "count": 2, "mean_charge": -1.51, "in_the_perfect_crystal": -1.35}]}, "−3": {"guest": -0.57, "nearest_neighbours": [{"element": "O", "count": 1, "mean_charge": -1.5, "in_the_perfect_crystal": -1.34}]}}}, "second_code": {"method": "Our DFT code repeated the stable states in r²SCAN as single points on VASP's structures and spins, with its own PAW files and its own energies of the elements. It then searched each for a lower electronic state, with the spin free and the atoms held. The structures, the band edges, any change in a larger supercell and any hydrogen-like estimate are taken from the first calculation, so those aren't checked.", "levels_above_valence_band": {"(+3/−1)": {"VASP_eV": 4.08, "dft_eV": 4.1, "difference_as_percent_of_the_gap": 0.5}, "(−1/−3)": {"VASP_eV": 4.93, "dft_eV": 4.93, "difference_as_percent_of_the_gap": 0.0}}, "formation_energy_from_the_elements_in_mid_gap": {"dft_eV": -0.09}, "search_by_charge": {"+3": "It found no state more than 0.05 eV lower.", "−1": "It found no state more than 0.05 eV lower.", "−3": "It found no state more than 0.05 eV lower."}}, "g0w0": {"method": "Our DFT code ran G₀W₀ from r²SCAN, without spin–orbit coupling, on the host's own cell, with a k-mesh of 3×3×3, and on the defect's closed shells, with the supercell's 96 sites and one k-point. A closed shell's quasiparticle gives the level with the atoms held, and our own code corrects that for the cell's size, taking its charge as a point. VASP's energy of the relaxation that follows is added where an electron leaves, and subtracted where one arrives. A level that takes several electrons at once is the mean of its steps. These levels weren't converged in the cell's size or checked against measurements, and a d or f level can depend strongly on the functional from which G₀W₀ starts.", "host's_gap_eV": 5.74, "levels": {"(+3/−1)": {"r²SCAN's_level_as_percent_of_HSE06's_gap": 74, "no_value_in_G₀W₀": "Some of the charge went to a band."}}}}, "HSE06": {"method": {"name": "HSE06 supercell at one k-point, with the atoms relaxed from where r²SCAN left them after a search in PBEsol, and from the structures that were supplied afterwards, and corrected for its size, with r²SCAN's changes of energy in a larger supercell of 192 atoms", "program": "Our DFT code, after the semilocal runs in VASP 6.6.1, with our own scripts for the search, the relaxations and the size correction", "known_error": "As it's run here, against 9 measured levels of interstitials (all in Si or Ge), this method was 0.13 eV off on average, or 12% of the gap (28% at worst), where guessing mid-gap is 26% off. Any that it didn't find in the gap (2) count as at its edge. That missed our pass mark, since it lacked over a fifth of the levels. It gave no value for 1 more. The tests of the method as it's run here weren't blind: the calculation, and our rules for which values count, were refined after results on those cases had been seen, though nothing was fitted to them."}, "values": {"host_band_gap_eV": 5.53, "stable_charges": [3, -1, -3], "further_charges_may_be_stable": true, "transition_levels": [{"charges": "+3/-1", "above_valence_band_eV": 4.18, "below_conduction_band_eV": 1.35}, {"charges": "-1/-3", "above_valence_band_eV": 5.02, "below_conduction_band_eV": 0.51}]}}, "DD-RSH-CAM": {"method": {"name": "DD-RSH-CAM supercell at one k-point, with the atoms relaxed from where r²SCAN left them after a search in PBEsol, and from the structures that were supplied afterwards, and corrected for its size, with r²SCAN's changes of energy in a larger supercell of 192 atoms", "program": "Our DFT code, after the semilocal runs in VASP 6.6.1, with our own scripts for the search, the relaxations and the size correction", "known_error": "As it's run here, against 9 measured levels of interstitials (all in Si or Ge), this method was 0.23 eV off on average, or 20% of the gap (54% at worst), and mostly too high, where guessing mid-gap is 26% off. Any that it didn't find in the gap (2) count as at its edge. That missed our pass mark, since it lacked over a fifth of the levels. It gave no value for 1 more. The tests of the method as it's run here weren't blind: the calculation, and our rules for which values count, were refined after results on those cases had been seen, though nothing was fitted to them."}, "values": {"host_band_gap_eV": 6.48, "stable_charges": [3, -1, -3], "further_charges_may_be_stable": true, "transition_levels": [{"charges": "+3/-1", "above_valence_band_eV": 4.88, "below_conduction_band_eV": 1.6}, {"charges": "-1/-3", "above_valence_band_eV": 5.68, "below_conduction_band_eV": 0.8}]}}}, "formation_energy_from_the_elements_in_mid_gap": {"about": "The guest comes from its element at 0 K, and any atom that it replaces returns to its own, so no compound limits their chemical potentials. The Fermi level is in the middle of HSE06's gap, and each method has its own lowest charge there. The elements have r²SCAN's structures and magnetic orders in each method, but for weak moments and moves worth under 0.05 eV, and any change that r²SCAN found in a larger supercell is added in each. Unless it's noted otherwise, the r²SCAN and rev-vdW-DF2 values are VASP's, shifted by our DFT code's difference from it on single points in r²SCAN. The HSE06 value comes from the same code and supercells as its levels, with no dispersion forces. The rev-vdW-DF2 value comes from single points in VASP on r²SCAN's structures and spins, at each charge within 0.5 eV of the lowest in r²SCAN. HSE06's and rev-vdW-DF2's formation energies haven't been checked against measurements.", "r²SCAN": {"program": "VASP, shifted towards our DFT code", "charge": 3, "energy_eV": -0.09}, "HSE06": {"program": "our DFT code", "charge": 3, "energy_eV": -0.33, "by_charge_with_fermi_level_at_valence_band_top_eV": {"+3": -8.63, "−1": 8.09, "−3": 18.13}}, "rev-vdW-DF2": {"program": "VASP, shifted towards our DFT code", "charge": 3, "energy_eV": 0.27}, "agreement": {"on_the_sign": "they disagree", "spread_eV": 0.6, "spread_as_percent_of_the_mean_size": 261}}, "explaining_quantities": {"about": "These are for the first supercell, and the charges that came out stable, except those whose energy is only an estimate. Each functional relaxes from the last one's structure, and stops once it's predicted to gain under 8 meV more (16 in r²SCAN, after its first step), so distances may be a few hundredths of an Å off its own minimum, or still the last one's. One k-point can split bonds that should be equal, by as much as 6% for a soft centre in a narrow gap, and so a splitting of that size doesn't show a real distortion. A guest's move off its site may be false too. Orbitals are Kohn–Sham ones at the supercell's one k-point, which misses the band edges, and count from that functional's own valence-band top with no correction for the cell's charge, so they aren't transition levels. The nearest atoms needn't all be bonded.", "host_band_edges_on_r²SCAN's_structure_with_the_mean_potentials_aligned": {"r²SCAN": {"valence_band_top_eV": 0.0, "conduction_band_bottom_eV": 4.39}, "HSE06": {"valence_band_top_eV": -0.73, "conduction_band_bottom_eV": 4.77}}, "host_static_permittivity_in_r²SCAN_principal_values": [21.9, 27.6, 28.1], "r²SCAN": {"moments_and_shares": "within VASP's atomic spheres", "by_charge": {"+3": {"nearest_atoms_Å": {"O": [1.37, 1.37, 1.39], "Zr": [2.47]}, "largest_move_of_a_host_atom_Å": 0.37, "the_cell's_moment_μB": 0, "highest_filled_orbital": {"eV": -0.15, "percent_on_the_guest": 0}, "lowest_empty_orbital": {"eV": 4.27, "percent_on_the_guest": 2}}, "-1": {"nearest_atoms_Å": {"O": [1.47, 1.55, 2.43], "Zr": [2.39]}, "largest_move_of_a_host_atom_Å": 0.5, "the_cell's_moment_μB": 0, "highest_filled_orbital": {"eV": 2.59, "percent_on_the_guest": 21}, "lowest_empty_orbital": {"eV": 4.42, "percent_on_the_guest": 0}}, "-3": {"nearest_atoms_Å": {"O": [1.52], "Zr": [2.28, 2.39, 2.46]}, "largest_move_of_a_host_atom_Å": 0.42, "the_cell's_moment_μB": 0, "highest_filled_orbital": {"eV": 2.92, "percent_on_the_guest": 24}, "lowest_empty_orbital": {"eV": 4.48, "percent_on_the_guest": 0}}}}, "HSE06": {"moments_and_shares": "Hirshfeld's and Voronoi's, in our DFT code", "by_charge": {"+3": {"nearest_atoms_Å": {"O": [1.36, 1.36, 1.38], "Zr": [2.46]}, "largest_move_of_a_host_atom_Å": 0.39, "the_cell's_moment_μB": 0, "highest_filled_orbital": {"eV": -0.15, "percent_on_the_guest": 0}, "lowest_empty_orbital": {"eV": 5.42, "percent_on_the_guest": 2}}, "-1": {"nearest_atoms_Å": {"O": [1.48, 1.54, 2.42], "Zr": [2.39]}, "largest_move_of_a_host_atom_Å": 0.52, "the_cell's_moment_μB": 0, "highest_filled_orbital": {"eV": 3.04, "percent_on_the_guest": 30}, "lowest_empty_orbital": {"eV": 5.57, "percent_on_the_guest": 0}}, "-3": {"nearest_atoms_Å": {"O": [1.52], "Zr": [2.27, 2.37, 2.44]}, "largest_move_of_a_host_atom_Å": 0.41, "the_cell's_moment_μB": 0, "highest_filled_orbital": {"eV": 3.26, "percent_on_the_guest": 34}, "lowest_empty_orbital": {"eV": 5.61, "percent_on_the_guest": 0}}}}, "DD-RSH-CAM": {"moments_and_shares": "Hirshfeld's and Voronoi's, in our DFT code", "by_charge": {"+3": {"nearest_atoms_Å": {"O": [1.34, 1.35, 1.36], "Zr": [2.45]}, "largest_move_of_a_host_atom_Å": 0.42, "the_cell's_moment_μB": 0, "highest_filled_orbital": {"eV": -0.14, "percent_on_the_guest": 0}, "lowest_empty_orbital": {"eV": 6.36, "percent_on_the_guest": 2}}, "-1": {"nearest_atoms_Å": {"O": [1.47, 1.52, 2.45], "Zr": [2.38]}, "largest_move_of_a_host_atom_Å": 0.53, "the_cell's_moment_μB": 0, "highest_filled_orbital": {"eV": 3.46, "percent_on_the_guest": 30}, "lowest_empty_orbital": {"eV": 6.51, "percent_on_the_guest": 0}}, "-3": {"nearest_atoms_Å": {"O": [1.52], "Zr": [2.27, 2.36, 2.43]}, "largest_move_of_a_host_atom_Å": 0.42, "the_cell's_moment_μB": 0, "highest_filled_orbital": {"eV": 3.59, "percent_on_the_guest": 35}, "lowest_empty_orbital": {"eV": 6.56, "percent_on_the_guest": 0}}}}}, "structure": {"host": {"relaxed_in": "r²SCAN", "relaxed_by": "our DFT code", "cell": {"a": 5.286, "b": 5.072, "c": 5.097}, "sites": [["Zr", "4a", 0.0306, 0.2335, 0], ["O", "4a", 0.1342, 0.4323, 0.3583], ["O", "4a", 0.2294, 0.9637, 0.7512]], "starting_structure": "a calculated one from the Materials Project"}, "defect_in_r²SCAN": {"supercell_vectors_Å": [[10.572, 0.0, 0.0], [5.286, -10.144, 0.0], [5.286, 0.0, -10.195]], "the_16_nearest_atoms_from_the_guest_by_charge_Å": {"+3": [["O", 1.31, -0.37, 0.07], ["O", -1.0, -0.92, 0.19], ["O", -0.34, 1.28, -0.41], ["Zr", 1.17, 0.72, -2.05], ["Zr", -2.24, 0.75, 0.95], ["Zr", 0.76, -2.31, 0.92], ["O", 0.13, -1.01, -2.43], ["O", -0.63, 1.63, 2.07], ["O", 0.16, -1.1, 2.62], ["O", 2.24, 1.95, -0.54], ["Zr", -1.66, -2.07, -1.8], ["Zr", 0.71, 3.06, 0.85], ["O", -0.39, -3.39, -0.46], ["O", -0.52, 1.67, -3.01], ["O", 2.04, 1.98, 2.06], ["O", -2.49, -0.35, -2.45]], "-1": [["O", -0.84, 0.85, -0.86], ["O", 0.9, -0.84, -0.94], ["Zr", 0.16, 2.37, 0.27], ["O", 1.38, -1.37, 1.46], ["Zr", -2.5, -0.33, 0.16], ["Zr", -0.23, -0.25, 2.51], ["Zr", -0.02, -2.54, 0.18], ["O", -1.55, -1.65, -1.25], ["O", 2.0, 1.64, -0.55], ["Zr", -0.34, -0.25, -2.65], ["Zr", 2.67, -0.15, 0.21], ["O", -1.5, -1.88, 1.49], ["O", -2.0, 0.76, 1.89], ["O", 0.57, 1.66, 2.29], ["O", 0.64, 1.44, -3.19], ["O", -3.44, 1.42, -0.59]], "-3": [["O", -0.87, 0.84, -0.92], ["Zr", 0.32, 2.24, 0.2], ["Zr", -2.34, -0.45, 0.13], ["Zr", -0.06, -0.43, -2.42], ["Zr", -0.12, -0.37, 2.47], ["O", 1.51, -1.5, 1.35], ["O", 1.43, -1.6, -1.4], ["O", -1.4, -1.83, -1.27], ["Zr", 0.21, -2.64, 0.03], ["O", 2.17, 1.48, -0.66], ["Zr", 2.69, -0.38, 0.0], ["O", -1.3, -2.01, 1.39], ["O", 0.73, 1.5, 2.22], ["O", -1.97, 0.55, 2.0], ["O", 0.82, 1.27, -3.2], ["O", -3.34, 1.26, -0.63]]}}}, "notes": {"on all the methods": ["Charges from +3 to −3 were calculated, in a supercell of 96 atoms whose images lie 10.6 Å apart. There, at one mean-value k-point, away from Γ, VASP relaxed 100 defect structures with PBEsol, and then, with r²SCAN, the best at each charge that the defect held. A relaxation stops, often at its first step in the second functional, once it is predicted to gain under 4 meV more in the first or 8 meV in the second (16 after its first step), and that gain is counted. One that runs out of steps may have up to 50 meV left. The size correction (after Kumagai and Oba) uses a static permittivity of 22 to 28 by axis. Of the structures in PBEsol, 60 began from random places, at charges of +3, +2, +1, 0 and −1, and one of these came to no usable end. Where PBEsol left other forms near the best there, the lowest few were relaxed in r²SCAN too. Last, five in PBEsol began from the best structure of a nearby charge. That stage found no clearly lower state that is counted. Since the first supercell's size can decide between close structures, two more of them, at a charge of +3, were relaxed in r²SCAN in a larger one too. No clearly lower state came of that. After all that, two more structures were supplied, since other runs of ours suggested a lower state or a further stable charge. At −3 there was one that we had relaxed from the same defect's structure in a like crystal. At −2 there was one that we had relaxed from the structure that was supplied at the next charge. Each was relaxed in r²SCAN in the first supercell and, if it was sound there, in the larger one, which decides. At −2 and −3 it gave the only state that the defect holds by itself in r²SCAN. This study's search in PBEsol hadn't reached −2 and −3.", "But for what was supplied, only its likeliest places and some random ones were calculated, so a lower one may have been missed.", "A guest that takes a host atom's site, and leaves that atom between the others, can count as this defect too, but the search often misses such forms. The values aren't compared with those of the two as separate defects, which may cost less.", "Only the nearest neighbours are listed, so longer bonds may be left out.", "Every value leaves out spin–orbit coupling, which in r²SCAN hardly changes the host's gap.", "The host was relaxed with its symmetry kept. On a coarser k-mesh that both codes took, VASP's gap with the supercell's PAW files differs from our DFT code's in HSE06 by +0.004 eV (+0.1%), and in DD-RSH-CAM by +0.013 eV (+0.2%).", "DD-RSH-CAM's share of exact exchange comes from the electronic permittivity in r²SCAN, and wasn't made self-consistent. Fitted to the screening in the random-phase approximation on r²SCAN's bands, its inverse range is 1.49 Å⁻¹.", "The search can still miss a lower structure. In 91 settled defects of a random sample, twelve further random starting structures at each charge that they held lowered the least energy at some Fermi level by over 0.1 eV in 11, in r²SCAN's first supercell. The median of those falls was 0.4 eV (17% of the gap), and the largest 1.9 eV. Counting unstable charges too, 27 of 424 states fell by over 0.1 eV. This record's values include no such further random structures.", "To scale any error here, 0.1 eV is 1.8% of this crystal's gap in HSE06. The tests and other runs of ours that the methods' notes cite mostly used earlier builds of the programs."], "on r²SCAN": ["Aligned by the mean electrostatic potential, HSE06's valence-band top lies 0.73 eV below r²SCAN's, and its conduction-band bottom 0.38 eV above r²SCAN's, whose gap is 4.39 eV with the supercell's settings. Unless it is said below, a deep level stays put while those edges move, so its depth changes by that edge's shift.", "With r²SCAN, VASP also relaxed the states that are stable or nearly so in a larger supercell, of 192 atoms whose images lie 14.4 Å apart, and corrected them likewise. That changed their energies by +0.13 eV at +3, +0.05 eV at +2, −0.03 eV at +1, 0.00 eV at 0, −0.02 eV at −1, −0.05 eV at −2 and −0.04 eV at −3. The results include those changes, while the structures and the relaxation that follows a capture are the first cell's. Any other charge takes the change of the nearest one that was repeated. Counting from the valence-band top, the first cell alone gave (+3/−1) at 4.11 eV; (−1/−3) at 4.94 eV. A still larger cell might move the formation energy by up to as much again, either way.", "The level (+3/−1) takes more than one electron at once (negative U), and there the charge +2 lies 0.24 eV higher, +1 lies 0.05 eV higher and 0 lies 0.19 eV higher. The level (−1/−3) takes more than one electron at once (negative U), and there the charge −2 lies 0.16 eV higher.", "At a charge of +3, it has 3 O at 1.38 Å. At a charge of −1, it has 2 O at 1.47 to 1.55 Å. At a charge of −3, it has 1 O at 1.52 Å.", "At a charge of +1 it or the atoms near it can rearrange, but the best such structure that was found misses being stable by 0.05 eV where it comes nearest: it has 3 O at 1.44 to 1.54 Å, and one O atom has moved 1.1 Å off its site.", "At a charge of −1 the defect can capture a hole from the valence-band top, which frees 3.88 eV. The atoms then move, by 2.1 amu^½ Å in mass-weighted distance, and give 0.87 eV to phonons, so the emission peaks at 3.01 eV. Of that relaxation, 0.29 eV is the correction for the cell's size, mostly for the ions' polarisation beyond it. The motion and its forces are only those within the cell. By the forces that set off that motion, the phonons' mean energy is 68 meV, and so the Huang–Rhys factor is 13. That makes the band 0.58 eV wide at half its height in the cold, and 0.62 eV at 300 K. The two states' parabolas cross 2.6 eV up, which is the classical barrier to capture without light. Any error in HSE06's gap passes into these energies. This capture is at the level (0/−1), 3.88 eV above the valence-band top and 1.62 eV below the conduction-band bottom. That isn't among the levels above, since the state at a charge of 0 misses being stable by 0.19 eV where it comes nearest. In that state, with one unpaired electron and 45% of the atoms' spin on one B and one Zr, it has 2 O at 1.43 to 1.50 Å. Stiff modes rule the phonons' mean energy, so the Huang–Rhys factor is a lower bound. The hole is taken from its band's edge, though by this method it first traps itself in this crystal, by 0.52 eV, which would lower the zero-phonon line by as much. In our tests of an earlier version of this method in GaN, emission peaks were 0.15 to 0.9 eV too low, or 4 to 26% of its gap.", "The study stops at a charge of −3, though the defect may have room for more electrons. So a level may be missing, and the formation energy too high where the Fermi level is high.", "HSE06 often makes so wide a gap too narrow, by a few tenths of an eV or, in the widest, by over 2 eV, so levels may lie further from one edge or both than is given, and one just inside the true gap may be missed. The edges' error also passes into the formation energies of charged states, and of those with a shallow or localised carrier.", "The formation energies count from the elements at 0 K, and not from a real growth, since a compound that limits that is held out so that predictions can be checked on it. So they don't tell how readily the defect forms, and may be below zero."], "on HSE06": ["Our DFT code then relaxed the perfect cell and seven of the defect's structures in HSE06, on the same lattice. The perfect cell's atoms moved by up to 0.02 Å, which gained 0.05 eV, and the defect's structures were given the same moves beforehand. The valence-band top and the gap of 5.53 eV are HSE06's by our DFT code for the crystal's own cell, whose atoms were relaxed likewise, but on a k-mesh and with its symmetry kept. That widened the gap by 0.03 eV.", "At each structure's end our DFT code searched for a lower electronic state, with the net spin free. The atoms were held in that search, so it can miss a state that is lower only once they have moved. For the states that count it found none more than 0.03 eV lower.", "Last, this hybrid relaxed the defect straight from each supplied structure. At −2 and −3 that gave the state that counts, whose gain on relaxing is from there.", "With r²SCAN, VASP also relaxed the states that are stable or nearly so in a larger supercell, of 192 atoms whose images lie 14.4 Å apart, and corrected them likewise. That changed their energies by +0.13 eV at +3, +0.05 eV at +2, −0.03 eV at +1, 0.00 eV at 0, −0.02 eV at −1, −0.05 eV at −2 and −0.04 eV at −3. HSE06 wasn't run in that cell, and its energies at those charges are given the same changes. Any other charge takes the change of the nearest one that was repeated.", "As the Fermi level rises through the gap, the defect's charge goes from +3 to −1, then −3. (+3/−1) lies 4.18 eV above the valence-band top and 1.35 eV below the conduction-band bottom. It takes more than one electron at once (negative U), and there the charge +2 lies 0.30 eV higher, +1 lies 0.11 eV higher and 0 lies 0.27 eV higher. (−1/−3) lies 5.02 eV above the valence-band top and 0.51 eV below the conduction-band bottom. It takes more than one electron at once (negative U), and there the charge −2 lies 0.29 eV higher.", "Counting from the valence-band top, the study from r²SCAN's energies, in HSE06's gap of 5.50 eV on r²SCAN's structure, has (+3/−1) at 4.08 eV; (−1/−3) at 4.93 eV.", "At a charge of +3, it has 3 O at 1.36 to 1.38 Å. At a charge of −1, it has 2 O at 1.48 to 1.54 Å. At a charge of −3, it has 1 O at 1.52 Å.", "At a charge of +1 it can rearrange, but the best such structure that was found misses being stable by 0.11 eV where it comes nearest: it has 3 O at 1.43 to 1.53 Å, and one O atom has moved 1.1 Å off its site.", "The defect's own relaxation in HSE06 gained 0.04 eV at +3, 0.03 eV at +2, 0.03 eV at +1, 0.03 eV at 0, 0.03 eV at −1, 0.03 eV at −2 and 0.02 eV at −3.", "The following capture's numbers are only for information, and aren't settled, since one of its two states isn't counted as stable. At a charge of −1 the defect can capture a hole from the valence-band top, which frees 3.91 eV. The atoms then move, by 2.2 amu^½ Å in mass-weighted distance, and give 0.95 eV to phonons, so the emission peaks at 2.96 eV. Of that relaxation, 0.30 eV is the correction for the cell's size, mostly for the ions' polarisation beyond it. The motion and its forces are only those within the cell. By the forces that set off that motion, the phonons' mean energy is 72 meV, and so the Huang–Rhys factor is 13. That makes the band 0.61 eV wide at half its height in the cold, and 0.65 eV at 300 K. The two states' parabolas cross 2.3 eV up, which is the classical barrier to capture without light. Any error in HSE06's gap passes into these energies. This capture is at the level (0/−1), 3.91 eV above the valence-band top and 1.62 eV below the conduction-band bottom. That isn't among the levels above, since the state at a charge of 0 misses being stable by 0.27 eV where it comes nearest. In that state, with one unpaired electron and 52% of the atoms' spin on one B and two Zr, it has 2 O at 1.43 to 1.49 Å.", "The study stops at a charge of −3, though the defect may have room for more electrons. So a level may be missing where the Fermi level is high.", "HSE06 often makes so wide a gap too narrow, by a few tenths of an eV or, in the widest, by over 2 eV, so levels may lie further from one edge or both than is given, and one just inside the true gap may be missed."], "on DD-RSH-CAM": ["Our DFT code then relaxed the perfect cell and seven of the defect's structures in DD-RSH-CAM, on the same lattice. The perfect cell's atoms moved by up to 0.06 Å, which gained 0.20 eV, and the defect's structures were given the same moves beforehand. The valence-band top and the gap of 6.48 eV are DD-RSH-CAM's by our DFT code for the crystal's own cell, whose atoms were relaxed likewise, but on a k-mesh and with its symmetry kept. That widened the gap by 0.08 eV. DD-RSH-CAM's share of exact exchange falls from 100% at short range to 20% at long range, which is the inverse of the crystal's electronic permittivity, and is half way between at 0.3 Å. Where a band edge is made of d levels whose shell isn't full, DD-RSH-CAM's gap can be far too wide: by 1 to 3 eV in the monoxides from MnO to NiO (Liu et al., 2020, J. Phys.: Condens. Matter 32, 015502). In our tests it is 0.7 eV too wide in TiO₂, whose shell is empty, and in LiCoO₂, whose cobalt has no moment, it is 6.5 eV where HSE06 gives 4.2.", "At each structure's end our DFT code searched for a lower electronic state, with the net spin free. The atoms were held in that search, so it can miss a state that is lower only once they have moved. For the states that count it found none more than 0.03 eV lower.", "Last, this hybrid relaxed the defect straight from each supplied structure. At −2 and −3 that gave the state that counts, whose gain on relaxing is from there.", "With r²SCAN, VASP also relaxed the states that are stable or nearly so in a larger supercell, of 192 atoms whose images lie 14.4 Å apart, and corrected them likewise. That changed their energies by +0.13 eV at +3, +0.05 eV at +2, −0.03 eV at +1, 0.00 eV at 0, −0.02 eV at −1, −0.05 eV at −2 and −0.04 eV at −3. DD-RSH-CAM wasn't run in that cell, and its energies at those charges are given the same changes. Any other charge takes the change of the nearest one that was repeated.", "As the Fermi level rises through the gap, the defect's charge goes from +3 to −1, then −3. (+3/−1) lies 4.88 eV above the valence-band top and 1.60 eV below the conduction-band bottom. It takes more than one electron at once (negative U), and there the charge +2 lies 0.32 eV higher, +1 lies 0.17 eV higher and 0 lies 0.29 eV higher. (−1/−3) lies 5.68 eV above the valence-band top and 0.80 eV below the conduction-band bottom. It takes more than one electron at once (negative U), and there the charge −2 lies 0.33 eV higher.", "Counting from the valence-band top, the study from r²SCAN's energies, in HSE06's gap of 5.5 eV, has (+3/−1) at 4.08 eV; (−1/−3) at 4.93 eV. That puts (+3/−1) 1.42 eV and (−1/−3) 0.57 eV below HSE06's conduction-band bottom.", "At a charge of +3, it has 3 O at 1.35 Å. At a charge of −1, it has 2 O at 1.47 to 1.52 Å. At a charge of −3, it has 1 O at 1.52 Å.", "At a charge of +1 it can rearrange, but the best such structure that was found misses being stable by 0.17 eV where it comes nearest: it has 3 O at 1.42 to 1.52 Å, and one O atom has moved 1.1 Å off its site.", "The defect's own relaxation in DD-RSH-CAM gained 0.14 eV at +3, 0.10 eV at +2, 0.09 eV at +1, 0.13 eV at 0, 0.15 eV at −1, 0.14 eV at −2 and 0.10 eV at −3.", "The following capture's numbers are only for information, and aren't settled, since one of its two states isn't counted as stable. At a charge of −1 the defect can capture a hole from the valence-band top, which frees 4.59 eV. The atoms then move, by 2.3 amu^½ Å in mass-weighted distance, and give 0.95 eV to phonons, so the emission peaks at 3.63 eV. Of that relaxation, 0.30 eV is the correction for the cell's size, mostly for the ions' polarisation beyond it. The motion and its forces are only those within the cell. By the forces that set off that motion, the phonons' mean energy is 72 meV, and so the Huang–Rhys factor is 13. That makes the band 0.62 eV wide at half its height in the cold, and 0.66 eV at 300 K. The two states' parabolas cross 3.5 eV up, which is the classical barrier to capture without light. Any error in DD-RSH-CAM's gap passes into these energies. This capture is at the level (0/−1), 4.59 eV above the valence-band top and 1.89 eV below the conduction-band bottom. That isn't among the levels above, since the state at a charge of 0 misses being stable by 0.29 eV where it comes nearest. In that state, with one unpaired electron and 51% of the atoms' spin on one B and two Zr, it has 2 O at 1.42 to 1.47 Å.", "The study stops at a charge of −3, though the defect may have room for more electrons. So a level may be missing where the Fermi level is high."]}, "run_times": ["HSE06 single point, with a search for lower states, in our DFT code (96 atoms): 512 s on 8 vCPUs (AMD EPYC).", "HSE06 relaxation, with a search for lower states, in our DFT code (96 atoms): 405 s on 8 vCPUs (AMD EPYC).", "HSE06 band edges of the host in our DFT code (12 atoms): 16 s on 16 vCPUs (AMD EPYC).", "HSE06 relaxation of the host's own cell in our DFT code (12 atoms): 37 s on 8 vCPUs (AMD EPYC).", "HSE06 band edges of the host in our DFT code (12 atoms): 73 s on 8 vCPUs (Intel Xeon).", "HSE06 relaxation, with a search for lower states, in our DFT code, 5 runs (97 atoms): 19 to 34 s each on one H200.", "DD-RSH-CAM single point, with a search for lower states, in our DFT code (96 atoms): 825 s on 8 vCPUs (AMD EPYC).", "DD-RSH-CAM relaxation, with a search for lower states, in our DFT code (96 atoms): 855 s on 8 vCPUs (AMD EPYC).", "DD-RSH-CAM band edges of the host in our DFT code (12 atoms): 26 s on 16 vCPUs (AMD EPYC).", "DD-RSH-CAM relaxation of the host's own cell in our DFT code (12 atoms): 79 s on 8 vCPUs (AMD EPYC).", "DD-RSH-CAM band edges of the host in our DFT code (12 atoms): 36 s on 8 vCPUs (AMD EPYC).", "DD-RSH-CAM relaxation, with a search for lower states, in our DFT code, 5 runs (97 atoms): 31 to 79 s each on one H200.", "HSE06 relaxation, with a search for lower states, in our DFT code, 2 runs (97 atoms): 23 to 27 s each on one H100.", "HSE06 single point, with a search for lower states, in our DFT code (97 atoms): 16 s on one H200.", "DD-RSH-CAM relaxation, with a search for lower states, in our DFT code, 2 runs (97 atoms): 34 to 65 s each on one H100.", "DD-RSH-CAM single point, with a search for lower states, in our DFT code (97 atoms): 26 s on one H200.", "HSE06 single point of a reference in our DFT code (12 atoms): 20 s on 8 vCPUs (AMD EPYC).", "r²SCAN single point, with a search for lower states, in our DFT code, 4 runs (96 to 97 atoms): 89 to 122 s each on 8 vCPUs (AMD EPYC, AMD EPYC 9755).", "r²SCAN single point of a reference in our DFT code (12 atoms): 4 s on 8 vCPUs (AMD EPYC).", "G₀W₀ of the host in our DFT code (12 atoms): 18 s on 16 vCPUs (AMD EPYC).", "G₀W₀ of a doped supercell in our DFT code, 3 runs (97 atoms): 80 to 112 s each on 16 vCPUs (AMD EPYC)."]}